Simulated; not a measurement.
{"formula": "Pt2AgB2", "space_group": "I4/mmm", "property": "electric field gradients and quadrupole couplings", "method": {"name": "r²SCAN", "program": "dft", "known_error": "These runs use's own PAW data, which differ from the ground state's."}, "notes": ["The gradients are for atoms at rest. Vzz is the tensor's principal value of largest size. A coupling is the size of eQVzz/h, for the isotope's tabulated quadrupole moment Q (Stone, IAEA, INDC(NDS)-0833, 2021).", "Spin–orbit coupling is left out, which can move the gradients at and beside Pt. In our tests it moved some heavy elements' by next to nothing, and Bi's in Bi₂Se₃ by over half.", "We haven't compared a gradient at Pt with measurement, so the known error doesn't cover it."], "caution": "Some of these results are doubtful; see the notes after them.", "values": {"sites": {"Pt": {"Vzz_1e21_V_per_m2": -14.3, "asymmetry": 0.0, "Vzz_axis": "along c"}, "Ag": {"Vzz_1e21_V_per_m2": 7.44, "asymmetry": 0.0}, "B": {"Vzz_1e21_V_per_m2": -0.94, "asymmetry": 0.0, "isotope": "11B", "quadrupole_coupling_size_MHz": 0.919, "highest_NQR_line_MHz": 0.46}}}, "structure": {"cell": {"a": 3.185, "c": 12.568}, "sites": [["Pt", "4e", 0, 0, 0.362], ["Ag", "2a", 0, 0, 0], ["B", "4d", 0, 0.5, 0.25]], "relaxed_in": "r²SCAN", "starting_structure": "a calculated one from the Alexandria database"}, "ground_state": {"method": "r²SCAN", "program": "dft", "energy_above_hull_meV_per_atom": 62, "magnetic_order": "none"}, "notes_on_the_results": {"notes": ["By Löwdin's projections in the DFT code, Pt's d orbitals hold 8.79 electrons, and dxy + dx²−y² − (dxz + dyz)/2 − dz² is +0.11, with z along the axis of Vzz. These counts move charge from anions to cations, so they compare only between sites with like neighbours, and to about 0.03 electron. A positive imbalance makes Vzz more positive, but uneven p orbitals, which aren't counted, often outweigh it.", "The gradient at Pt is what is left of large parts that cancel.", "At Ag and B, a coarser mesh of k-points may change the gradient by up to a quarter, or by 0.04 × 10²¹ V/m² where it is small."]}, "run_times": {"this_property": ["r²SCAN single point with electric field gradients (5 atoms, 6,561 k-points): 59 s on 4 vCPUs (Intel Xeon).", "r²SCAN single point with electric field gradients on a coarser k-mesh as a check (5 atoms, 3,087 k-points): 14 s on 4 vCPUs (Intel Xeon).", "r²SCAN single point (5 atoms, 1,600 k-points): 13 s on 4 vCPUs (AMD EPYC).", "Together these used 5.7 vCPU-minutes."]}}